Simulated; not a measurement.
{"fragment": "PF2", "formula": "PF2", "face": "CoAl(110)", "about": "Part of a network of reactions for the thermal atomic layer deposition of CoAl on itself. The slab was cut from the crystal at rev-vdW-DF2's lattice (a = 2.839 Å), and is 6.2 Å thick, with its lowest 50% of atoms held and Al and Co outermost. It's the face that NiAl and RhAl have lowest in rev-vdW-DF2, and its surface energy is 5% above that of CoAl's own lowest, (210), at the middle of the film's range of chemical potentials. In rev-vdW-DF2's tests of this slab with Cl, CO and an adatom, a finer k-mesh than the energies' moved an energy of adsorption by up to 0.02 eV (0.8%), a wider cell (where the site was the same) by 0.006 eV (0.3%), and more held layers by 0.04 eV (1.9%), where the percentages are of those energies' mean size. The clean slab has no moment in rev-vdW-DF2, but r²SCAN+rVV10 has a magnetic state that is 41 meV an atom lower, which isn't used.", "method": "Plane-wave PAW DFT. rev-vdW-DF2 made the structures and vibrations, from starts that learned potentials proposed, and r²SCAN+rVV10, optB88-vdW and RPBE are single points on those structures. optB88-vdW is close kin to rev-vdW-DF2, so their agreement shows little, and RPBE has no dispersion, so it binds large fragments too weakly. A star marks what is adsorbed. Each fragment is alone in its cell on a clean face, where a film that grows is crowded and rough. Energies are electronic, with no zero-point energy unless they say so. The slab is Al32Co32, with its lowest 32 atoms held, in a cell of 0.91 nm² by 22.5 Å, with a dipole correction. Its k-mesh is 2×2 shifted for structures and 3×3 shifted for energies, which are extrapolated from a Gaussian smearing of 0.2 eV. Each energy had a search for lower electronic states. rev-vdW-DF2's also tested for a magnet, and the other methods have spin only where it found one. Free molecules and solids were relaxed in rev-vdW-DF2 too, in cells and meshes of their own, and each method has one cutoff for them and the slab. Atoms count as bonded within 1.22 times the sum of their covalent radii plus 0.1 Å, and hollows of different stacking aren't told apart. Wavenumbers are with the slab held still, so by the reduced mass the stretch of a bond to one of its atoms is too low, by up to about half where that atom is much the lighter.", "search": "The learned potential PET-MAD relaxed 112 starts, which were made by docking it at random sites. It then tried 64 changes to the lowest. Another learned potential relaxed 144 more starts. DFT relaxed 3 of the proposed structures.", "known_errors": ["Against 9 binding energies of H, O and small molecules on Ru, Rh and Ir, derived from measurements, the mean absolute error was 0.33 eV (29% of the mean size) in rev-vdW-DF2, 0.49 (43%) in r²SCAN+rVV10, 0.33 (29%) in optB88-vdW and 0.29 (25%) in RPBE. In rev-vdW-DF2, all of them were too strong. RPBE's error is mostly that of NH₃ and two alkanes, which it binds too weakly or not at all. In rev-vdW-DF2, 7 differences between them of over 0.2 eV (0.61 on average) were 25% off, and 100% had the right sign. So rev-vdW-DF2 missed our pass mark (0.2 eV and 25%, with differences under 50% off and 85% right in sign). Trends between faces are barely tested. No measured case had a halogen, a precursor or a large ligand, or was on Mo or a compound.", "A random 75 early fragments were searched again, about three times as hard and from another seed. In rev-vdW-DF2 that found a state over 0.1 eV lower (3% of a mean formation energy) in 6 of them, by at most 0.8 eV. The larger ones among them had had about 50 to 65 starts on PET-MAD, where later ones have 112."], "first_starts_that_became_something_else_on_PET-MAD": {"2 F* + P*": 12, "PF* + F*": 10}, "formation_energy_eV": {"reaction": "2 HF(g) + PH3(g) → PF2* + 2.5 H2(g)", "rev-vdW-DF2": -2.91, "r²SCAN+rVV10": -3.22, "optB88-vdW": -2.9, "RPBE": -2.1, "range": "1.12 eV, 40% of their mean size (0.32 eV without RPBE)", "signs": "agree"}, "in_rev-vdW-DF2": {"bonded": "P to 2 Al and 2 Co", "bonds_to_the_slab_Å": {"P2–Co(s)": [2.11, 2.11], "P2–Al(s)": [2.71, 2.71]}, "own_bonds_Å": {"F1–P2": 1.62, "P2–F3": 1.62}, "bader_charge_e": -0.47, "bader_charges_e": {"F1": -0.8, "P2": 1.14, "F3": -0.8}, "work_function_eV": {"clean": 5.0, "with_it": 5.35}, "d_band_centre_of_the_bonded_atoms_when_clean_eV": -0.72, "largest_move_of_a_slab_atom_Å": 0.17, "wavenumbers_cm-1": "70 119 121 212 235 309 410 726 766", "structure_Å": "F1 0.00 0.00 2.67; P2 0.96 -0.68 1.56; F3 1.92 -1.36 2.67; Al(s) 2.71 -1.91 -0.10; Al(s) -0.79 0.56 -0.10; Co(s) 0.19 -1.76 -0.08; Co(s) 1.73 0.41 -0.08"}, "run_times": ["a search for a fragment's poses with the learned potential PET-MAD (67 atoms): 464 s on 16 vCPUs (Intel Xeon).", "relaxations with a learned potential, and not DFT (67 atoms): 22 s on one shared H100.", "rev-vdW-DF2 relaxation of a slab, 4 runs (64 to 67 atoms): 17 to 295 s each on 16 vCPUs (AMD EPYC, Intel Xeon).", "rev-vdW-DF2 single point on a slab, with a search for lower electronic states, 3 runs (64 to 67 atoms): 11 to 660 s each on 16 vCPUs (AMD EPYC, Intel Xeon).", "r²SCAN+rVV10 single point on a slab, with a search for lower electronic states, 2 runs (64 to 67 atoms): 62 to 112 s each on 16 vCPUs (AMD EPYC, Intel Xeon).", "optB88-vdW single point on a slab, with a search for lower electronic states, 2 runs (64 to 67 atoms): 23 to 66 s each on 16 vCPUs (AMD EPYC, Intel Xeon).", "RPBE single point on a slab, with a search for lower electronic states, 2 runs (64 to 67 atoms): 15 to 71 s each on 16 vCPUs (AMD EPYC, Intel Xeon).", "rev-vdW-DF2 force constants of an adsorbate by finite differences in the DFT code (67 atoms): 142 s on 16 vCPUs (AMD EPYC)."]}